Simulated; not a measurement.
{"series": "W(110) | about 7.5 N atoms per nm² | another conductor", "what_changes": "that conductor, and with it the match of the lattices", "about": "These values are gathered from the members' own records, and the series may have further members that aren't given here. A pair of members is compared in the methods that have both. The methods disagree on it if two put it in opposite orders, each by more than any stated margin, and it's otherwise too close to tell if one is within that margin. Signs are counted likewise. A percentage is null where the mean size is within the margin. Agreement between methods doesn't show that they're right.", "quantities": [{"quantity": "the specific resistance at 300 K, in fΩ m²", "methods_and_checks": ["Landauer transmission at zero bias between perfect leads, by plane-wave DFT, with every method on one structure. The value is 1/G − (1/G₁ + 1/G₂)/2, where G₁ and G₂ are the ballistic conductances of the two leads alone. A join with foreign atoms is in the lowest form that was found with the conductors' faces free to rearrange, and not as a process would leave it. Leads of one conductor are aligned or twinned, so their clean join has no ordinary grain boundary and little or no resistance, whereas two conductors' has its own. Its values can differ twofold between nearly tied forms, or between repeats. This method missed its lab check. On sharp joins of 27 pairs of elemental metals, the main method differed from the resistances measured in cold, mostly sputtered multilayers by a factor of 1.8 on average, with 16 too high, and several off by over threefold. A magnet counted by a quarter of the sum of its two spins' resistances. Without the 4 pairs that mix most in those samples the mean factor was 1.6. Where two pairs' measurements differ by over 75%, it ordered them rightly 83% of the time. Through a layer of h-BN it was many orders of magnitude under the one measurement, whose transferred sheet may not have been in clean contact. We found no usable measurement for a conducting liner, a residue or a compound's join."], "members": [{"member": "Cu(111)", "note": "It has 7.0 per nm². 14:18 cells of W:Cu, with their closest rows 6° apart and strains of up to 1.3%. From the bottom up, the repeat's layers of atoms around the N are 14 W / 14 W / 7 N / 18 Cu / 18 Cu, with 2.2, 1.2, 1.4 and 2.1 Å between their mean heights. The plane there that the fewest bonds between the leads' atoms cross has 87% as many as in the lower crystal, counting a bond as fading from 2.82 to 3.15 Å. Other forms, in r²SCAN: 1.74 (0.02 J/m² higher) and 1.79 (0.03 J/m² higher).", "r²SCAN": 1.7, "PBEsol": 1.59, "LAK": 1.83, "PBEsol+SOC": 1.8}, {"member": "Mo(110)", "note": "It has 7.1 per nm². 8:8 cells of Mo:W, with their closest rows 0° apart and strains of up to 0.3%. From the bottom up, the repeat's layers of atoms around the N are 8 Mo / 8 Mo / 4 N / 8 Mo / 8 W, with 2.2, 1.3, 1.3 and 2.2 Å between their mean heights. The plane there that the fewest bonds between the leads' atoms cross has 46% as many as in the lower crystal, counting a bond as fading from 2.82 to 3.15 Å.", "r²SCAN": 1.06, "PBEsol": 0.985, "LAK": 1.14, "PBEsol+SOC": 1.11}, {"member": "W(110)", "note": "It has 7.0 per nm². From the bottom up, the repeat's layers of atoms around the N are 8 W / 8 W / 4 N / 8 W / 8 W, with 2.3, 1.3, 1.3 and 2.3 Å between their mean heights. The plane there that the fewest bonds between the leads' atoms cross has 50% as many as in the lower crystal, counting a bond as fading from 2.83 to 3.16 Å. Other forms, in r²SCAN: 1.11 (0.03 J/m² higher) and 1.31 (0.04 J/m² higher)."}]}, {"quantity": "the least work of separation that was found, with the foreign atoms free to take either face, in J/m²", "methods_and_checks": ["Plane-wave DFT, at 0 K, with the other methods as single points. A join with foreign atoms is in the lowest form that was found with the conductors' faces free to rearrange, and not as a process would leave it. Leads of one conductor are aligned or twinned, so their clean join has no ordinary grain boundary and little or no resistance, whereas two conductors' has its own. Its values can differ twofold between nearly tied forms, or between repeats. The work of separation is the least that was found for a cut at the join, with the foreign atoms free to take any place on either face, so a fast crack may need more. The leads' atoms only relax after each such move, though that can rebuild a face. None comes from or goes to the bulk on parting, so the faces keep any vacancies of the join. Works of adhesion missed our lab check, on 12 similar pairs, nearly all with Cu. Clean cells at 0 K differed from the measurements, most of which were made hot, by 99% of their size on average (10 too high)."], "members": [{"member": "Cu(111)", "note": "It has 7.0 per nm². 14:18 cells of W:Cu, with their closest rows 6° apart and strains of up to 1.3%. From the bottom up, the repeat's layers of atoms around the N are 14 W / 14 W / 7 N / 18 Cu / 18 Cu, with 2.2, 1.2, 1.4 and 2.1 Å between their mean heights. The plane there that the fewest bonds between the leads' atoms cross has 87% as many as in the lower crystal, counting a bond as fading from 2.82 to 3.15 Å.", "r²SCAN": 1.96, "PBEsol": 2.15, "RPBE": 1.16}, {"member": "Mo(110)", "note": "It has 7.1 per nm². 8:8 cells of Mo:W, with their closest rows 0° apart and strains of up to 0.3%. From the bottom up, the repeat's layers of atoms around the N are 8 Mo / 8 Mo / 4 N / 8 Mo / 8 W, with 2.2, 1.3, 1.3 and 2.2 Å between their mean heights. The plane there that the fewest bonds between the leads' atoms cross has 46% as many as in the lower crystal, counting a bond as fading from 2.82 to 3.15 Å.", "r²SCAN": 4.2, "PBEsol": 4.49, "RPBE": 3.39}, {"member": "W(110)", "note": "It has 7.0 per nm². From the bottom up, the repeat's layers of atoms around the N are 8 W / 8 W / 4 N / 8 W / 8 W, with 2.3, 1.3, 1.3 and 2.3 Å between their mean heights. The plane there that the fewest bonds between the leads' atoms cross has 50% as many as in the lower crystal, counting a bond as fading from 2.83 to 3.16 Å.", "r²SCAN": 4.25, "PBEsol": 4.57, "RPBE": 3.45}], "agreement": {"margin": 0.05, "all methods": {"on_each_member's_sign": {"agree": 3, "disagree": 0}, "on_each_pair's_order": {"agree": 2, "disagree": 0, "too_close_to_tell": 1}}, "PBEsol against r²SCAN": {"on_each_member's_sign": {"agree": 3, "disagree": 0}, "on_each_pair's_order": {"agree": 2, "disagree": 0, "too_close_to_tell": 1}, "mean_difference": 0.267, "mean_absolute_difference_as_percent_of_the_mean_size": 7.7, "mean_absolute_difference_in_changes_between_members_as_percent_of_their_mean_size": 5.7}, "RPBE against r²SCAN": {"on_each_member's_sign": {"agree": 3, "disagree": 0}, "on_each_pair's_order": {"agree": 2, "disagree": 0, "too_close_to_tell": 1}, "mean_difference": -0.803, "mean_absolute_difference_as_percent_of_the_mean_size": 23.2, "mean_absolute_difference_in_changes_between_members_as_percent_of_their_mean_size": 0.4}}}]}